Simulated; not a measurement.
{"material": "amorphous P₂Si₂O₉ on Ge", "family": "amorphous insulators on silicon, germanium and other cubic channels", "design": {"channel": "Ge", "host": "Si", "guest": "P", "share": 0.5, "nitrogen": 0}, "what": "one periodic stack of amorphous P₂Si₂O₉ and Ge(001), with two interfaces", "formula": "Ge88O115P22Si22", "method": "A stack is periodic, with two abrupt interfaces on Ge(001), and has no native oxide, interlayer, hydrogen or fixed charge. The insulator has just enough extra anions to take the electrons of the faces' cut bonds. The insulator was melted and quenched between the faces by the learned potential PET-MAD, with every mass set to 25 u, under restraints that keep the channel whole, its back bonds free of anions, the anions apart and the film unpolarised. Then r²SCAN relaxed it for up to about eight steps at one k-point, with the channel's inner planes held, and lined up the two sides by the potentials at their atoms. The insulator's edges are medians over 6 cells of the glass alone, which PET-MAD quenched and r²SCAN relaxed. They are from PBE0 with 1/ε∞ of exact exchange, in one snapshot of PET-MAD's zero-point and 300 K vibrations. The channel's edges are HSE06's at r²SCAN's lattice, with the valence edge raised as spin–orbit coupling raises r²SCAN's. The code is our DFT code, but for the channel's lattice and spin–orbit shift and the glass's ε∞, which are VASP's.", "check_against_measurements": {"summary": "This method failed its check, against internal photoemission from one group on 12 channels and photoemission from seven groups on silicon. Between channels, a change in the insulator's conduction edge over the channel's valence edge was 0.68 eV off (root mean square), where 0.5 was allowed and predicting no change gives 0.70. A change of insulator was 0.69 eV off for electrons, against 0.64, and 0.87 for holes, against 0.92. Without silica, both were about twice as far off as predicting no change. Against internal photoemission, the conduction edges of insulators other than silica lay 0.5 eV too low on silicon, on average, and 0.5 eV too high on germanium. Barriers for holes were 0.7 eV too high on average, and Al₂O₃'s and HfO₂'s on silicon 0.9 to 2.3 eV too high. Nine of the alloy channels weren't compared, SiGe among them. The channel's gap, which the barrier for electrons subtracts, is unchecked, as are the density, the permittivity and the bonds.", "properties": {}}, "caveats": ["The potential feels no long-range field, and it sets where the ions near the interface end up, and so the interface's dipole. Melting eight pairs again in r²SCAN moved their mean barriers by up to 0.7 eV, and the standard errors leave that out.", "A stack has a gap if r²SCAN gives it over 0.3 eV at its one k-point. The others are averaged in, and the mean is unsound if they are the majority.", "By our own rule, a cell is partly crystallised if its cations' strongest Bragg peak is over half a perfect crystal's. Glassy ones have 0.15 to 0.4 of it, and some lie between.", "The hybrid's gaps of these glasses can miss those of real films by about 2 eV either way. Silica's is 9.9 eV against a measured 8.9 (Afanas'ev and Stesmans, 2000)."], "this_stack": {"electron_barrier_ev": 5.48, "hole_barrier_ev": 3.102, "r2scan_gap_at_one_k_point_ev": 0.652}, "mean_of_all_stacks": {"electron_barrier_ev": 4.149, "hole_barrier_ev": 4.437, "percent_with_a_gap": 70.0}, "partly_crystallised": false, "strongest_bragg_peak_of_the_cations": 0.236, "mean_atom_of_the_channel_faces": {"bonds_to_insulator_anions": 2.125, "bonds_to_insulator_cations": 0.0, "bonds_along_the_face": 0.0, "share_with_under_four_bonds": 0.0}, "largest_force_left_ev_angstrom": 0.071, "quench_ps": 13.8, "structure_from_learned_potential": {"lattice_angstrom": [[11.361, 0.0, 0.0], [0.0, 11.361, 0.0], [0.0, 0.0, 34.24]], "sites_fractional": [["Ge", 0.996, 0.9641, 0.4214], ["Ge", 0.262, 0.2968, 0.4194], ["Ge", 0.9925, 0.5222, 0.4147], ["Ge", 0.3272, 0.795, 0.4333], ["Ge", 0.4964, 0.0157, 0.4033], ["Ge", 0.7148, 0.2012, 0.4168], ["Ge", 0.4941, 0.4702, 0.4062], ["Ge", 0.774, 0.7791, 0.4095], ["Ge", 0.1233, 0.3912, 0.3752], ["Ge", 0.3595, 0.1471, 0.3712], ["Ge", 0.1472, 0.865, 0.381], ["Ge", 0.3799, 0.6354, 0.3786], ["Ge", 0.6387, 0.3584, 0.371], ["Ge", 0.8841, 0.1147, 0.3791], ["Ge", 0.6265, 0.882, 0.3692], ["Ge", 0.8763, 0.6346, 0.3691], ["Ge", 0.001, 0.2515, 0.3357], ["Ge", 0.2493, 0.0008, 0.3338], ["Ge", 0.0122, 0.7576, 0.333], ["Ge", 0.2529, 0.51, 0.3338], ["Ge", 0.5008, 0.2492, 0.3302], ["Ge", 0.7588, 0.0052, 0.3316], ["Ge", 0.502, 0.7485, 0.3321], ["Ge", 0.7523, 0.4998, 0.3318], ["Ge", 0.125, 0.125, 0.2903], ["Ge", 0.375, 0.375, 0.2903], ["Ge", 0.125, 0.625, 0.2903], ["Ge", 0.375, 0.875, 0.2903], ["Ge", 0.625, 0.125, 0.2903], ["Ge", 0.875, 0.375, 0.2903], ["Ge", 0.625, 0.625, 0.2903], ["Ge", 0.875, 0.875, 0.2903], ["Ge", 0.0, 0.0, 0.2489], ["Ge", 0.25, 0.25, 0.2489], ["Ge", 0.0, 0.5, 0.2489], ["Ge", 0.25, 0.75, 0.2489], ["Ge", 0.5, 0.0, 0.2489], ["Ge", 0.75, 0.25, 0.2489], ["Ge", 0.5, 0.5, 0.2489], ["Ge", 0.75, 0.75, 0.2489], ["Ge", 0.125, 0.375, 0.2074], ["Ge", 0.375, 0.125, 0.2074], ["Ge", 0.125, 0.875, 0.2074], ["Ge", 0.375, 0.625, 0.2074], ["Ge", 0.625, 0.375, 0.2074], ["Ge", 0.875, 0.125, 0.2074], ["Ge", 0.625, 0.875, 0.2074], ["Ge", 0.875, 0.625, 0.2074], ["Ge", 0.0, 0.25, 0.1659], ["Ge", 0.25, 0.0, 0.1659], ["Ge", 0.0, 0.75, 0.1659], ["Ge", 0.25, 0.5, 0.1659], ["Ge", 0.5, 0.25, 0.1659], ["Ge", 0.75, 0.0, 0.1659], ["Ge", 0.5, 0.75, 0.1659], ["Ge", 0.75, 0.5, 0.1659], ["Ge", 0.125, 0.125, 0.1244], ["Ge", 0.375, 0.375, 0.1244], ["Ge", 0.125, 0.625, 0.1244], ["Ge", 0.375, 0.875, 0.1244], ["Ge", 0.625, 0.125, 0.1244], ["Ge", 0.875, 0.375, 0.1244], ["Ge", 0.625, 0.625, 0.1244], ["Ge", 0.875, 0.875, 0.1244], ["Ge", 0.0057, 0.9938, 0.0829], ["Ge", 0.2462, 0.2573, 0.0811], ["Ge", 0.0029, 0.5018, 0.0812], ["Ge", 0.255, 0.746, 0.0844], ["Ge", 0.4893, 0.0123, 0.0849], ["Ge", 0.756, 0.2469, 0.0826], ["Ge", 0.5015, 0.5036, 0.082], ["Ge", 0.7514, 0.7527, 0.0807], ["Ge", 0.1324, 0.3864, 0.0362], ["Ge", 0.3739, 0.1382, 0.0397], ["Ge", 0.1074, 0.8406, 0.0447], ["Ge", 0.3834, 0.6333, 0.0392], ["Ge", 0.6342, 0.3819, 0.0441], ["Ge", 0.8839, 0.1201, 0.0402], ["Ge", 0.6208, 0.8948, 0.0465], ["Ge", 0.8876, 0.6322, 0.038], ["Ge", 0.9881, 0.2653, 0.9987], ["Ge", 0.241, 0.9813, 0.0154], ["Ge", 0.0125, 0.6908, 0.9806], ["Ge", 0.251, 0.5286, 0.995], ["Ge", 0.5267, 0.2532, 0.0015], ["Ge", 0.718, 0.0346, 0.0029], ["Ge", 0.491, 0.7934, 0.0006], ["Ge", 0.7771, 0.4826, 0.0016], ["O", 0.7371, 0.8037, 0.9074], ["P", 0.3522, 0.9947, 0.8102], ["O", 0.5944, 0.6179, 0.7233], ["Si", 0.8674, 0.4689, 0.4946], ["P", 0.0399, 0.1589, 0.9105], ["O", 0.084, 0.0358, 0.6163], ["O", 0.3799, 0.471, 0.743], ["O", 0.7581, 0.522, 0.951], ["Si", 0.5191, 0.4586, 0.847], ["O", 0.2651, 0.2799, 0.812], ["P", 0.7308, 0.3619, 0.8152], ["O", 0.7946, 0.7557, 0.9788], ["Si", 0.0752, 0.6092, 0.6072], ["Si", 0.8509, 0.2222, 0.4948], ["P", 0.8671, 0.5221, 0.9221], ["O", 0.5042, 0.3456, 0.9607], ["O", 0.4279, 0.1501, 0.6232], ["O", 0.5495, 0.819, 0.8499], ["O", 0.3758, 0.7116, 0.8838], ["O", 0.3597, 0.7484, 0.4833], ["Si", 0.0974, 0.935, 0.9413], ["P", 0.1145, 0.6361, 0.7596], ["O", 0.1263, 0.5739, 0.7174], ["O", 0.1569, 0.2102, 0.5108], ["O", 0.5866, 0.5934, 0.8389], ["O", 0.5875, 0.2181, 0.7105], ["O", 0.1449, 0.6401, 0.6481], ["Si", 0.0629, 0.6408, 0.4924], ["P", 0.5444, 0.7099, 0.7473], ["O", 0.3433, 0.2984, 0.9099], ["O", 0.9839, 0.1078, 0.8058], ["P", 0.6207, 0.445, 0.6526], ["O", 0.7273, 0.4584, 0.6827], ["O", 0.6061, 0.0955, 0.4292], ["O", 0.9972, 0.2234, 0.9461], ["O", 0.867, 0.9467, 0.7716], ["O", 0.7825, 0.0394, 0.595], ["O", 0.8928, 0.4535, 0.448], ["Si", 0.56, 0.9175, 0.5641], ["Si", 0.6288, 0.7189, 0.827], ["Si", 0.3496, 0.9502, 0.9341], ["O", 0.8768, 0.8683, 0.4352], ["O", 0.2153, 0.589, 0.5801], ["Si", 0.4192, 0.4105, 0.9292], ["O", 0.9505, 0.413, 0.6635], ["Si", 0.5147, 0.9579, 0.7434], ["O", 0.3961, 0.1072, 0.8338], ["O", 0.2737, 0.4796, 0.6744], ["O", 0.3719, 0.9004, 0.9795], ["O", 0.9105, 0.9021, 0.5488], ["O", 0.8647, 0.356, 0.9937], ["O", 0.0645, 0.6304, 0.4452], ["P", 0.3871, 0.2405, 0.8141], ["O", 0.7349, 0.5269, 0.4994], ["O", 0.8672, 0.3464, 0.5175], ["O", 0.4312, 0.681, 0.772], ["P", 0.2634, 0.3022, 0.5056], ["O", 0.6591, 0.402, 0.8507], ["O", 0.8175, 0.1353, 0.7606], ["Si", 0.6708, 0.2101, 0.6728], ["O", 0.8131, 0.2611, 0.8326], ["O", 0.1886, 0.5859, 0.5069], ["O", 0.3073, 0.6919, 0.6966], ["O", 0.9009, 0.4108, 0.9046], ["O", 0.5127, 0.8272, 0.7252], ["P", 0.6512, 0.6016, 0.4746], ["O", 0.1771, 0.1687, 0.9065], ["O", 0.1854, 0.1653, 0.4358], ["O", 0.3861, 0.5851, 0.5361], ["O", 0.4402, 0.0526, 0.7192], ["O", 0.8225, 0.6106, 0.8892], ["O", 0.0593, 0.0077, 0.4681], ["O", 0.3668, 0.2795, 0.703], ["Si", 0.8435, 0.3783, 0.6932], ["P", 0.7162, 0.8214, 0.952], ["O", 0.2445, 0.0091, 0.7882], ["O", 0.2506, 0.4026, 0.5402], ["O", 0.4519, 0.9126, 0.9046], ["O", 0.0075, 0.3387, 0.8024], ["O", 0.6555, 0.9935, 0.7452], ["P", 0.258, 0.5403, 0.5423], ["O", 0.8975, 0.4005, 0.736], ["P", 0.1809, 0.0066, 0.5906], ["O", 0.4472, 0.216, 0.7731], ["O", 0.5723, 0.5228, 0.4505], ["O", 0.4803, 0.8056, 0.5505], ["O", 0.0158, 0.0254, 0.9139], ["O", 0.9491, 0.7971, 0.8795], ["O", 0.631, 0.7541, 0.7811], ["Si", 0.8044, 0.997, 0.5502], ["O", 0.9711, 0.5865, 0.9431], ["O", 0.5759, 0.6695, 0.5038], ["O", 0.6241, 0.1441, 0.9833], ["O", 0.164, 0.6529, 0.983], ["O", 0.143, 0.0238, 0.9763], ["O", 0.4069, 0.4991, 0.8189], ["O", 0.7291, 0.9572, 0.9565], ["P", 0.833, 0.7447, 0.8781], ["O", 0.6767, 0.939, 0.5373], ["O", 0.4754, 0.3077, 0.8394], ["O", 0.0541, 0.7741, 0.507], ["O", 0.6062, 0.914, 0.6092], ["P", 0.2207, 0.6057, 0.6838], ["O", 0.4289, 0.9136, 0.436], ["O", 0.3794, 0.2482, 0.5075], ["O", 0.6277, 0.3093, 0.6414], ["O", 0.0494, 0.731, 0.582], ["O", 0.3036, 0.9565, 0.6091], ["Si", 0.0952, 0.1471, 0.4719], ["O", 0.742, 0.2428, 0.4653], ["O", 0.2215, 0.9069, 0.9194], ["O", 0.3597, 0.0946, 0.9369], ["O", 0.7014, 0.0252, 0.8175], ["O", 0.9604, 0.5618, 0.5122], ["P", 0.9324, 0.4565, 0.6198], ["O", 0.2593, 0.1132, 0.5719], ["O", 0.7654, 0.7505, 0.8394], ["Si", 0.3832, 0.4209, 0.6992], ["Si", 0.4443, 0.7086, 0.5183], ["P", 0.3783, 0.0721, 0.5942], ["P", 0.4281, 0.8204, 0.87], ["O", 0.0103, 0.5628, 0.7776], ["P", 0.9443, 0.0652, 0.7637], ["Si", 0.456, 0.1941, 0.7261], ["O", 0.4649, 0.0269, 0.5619], ["O", 0.9681, 0.2102, 0.4676], ["Si", 0.9512, 0.2322, 0.827], ["O", 0.0207, 0.8281, 0.9562], ["O", 0.9948, 0.2068, 0.8725], ["Si", 0.0344, 0.8324, 0.5503], ["O", 0.6657, 0.3283, 0.7802], ["O", 0.8034, 0.243, 0.6862], ["O", 0.2223, 0.5896, 0.7838], ["O", 0.2272, 0.3716, 0.4682], ["O", 0.0954, 0.7619, 0.7592], ["O", 0.4839, 0.4713, 0.8938], ["Si", 0.9364, 0.4421, 0.7788], ["O", 0.9307, 0.5955, 0.6226], ["O", 0.0284, 0.0736, 0.7324], ["O", 0.4651, 0.9533, 0.7878], ["O", 0.2436, 0.2484, 0.9739], ["O", 0.3267, 0.4961, 0.9513], ["O", 0.8351, 0.1099, 0.5232], ["O", 0.5061, 0.4491, 0.6782], ["O", 0.662, 0.0801, 0.6532], ["O", 0.7216, 0.6911, 0.4512], ["O", 0.5834, 0.7834, 0.9574], ["O", 0.8409, 0.3912, 0.5993], ["P", 0.2803, 0.2068, 0.9349], ["Si", 0.361, 0.5564, 0.7796], ["O", 0.7872, 0.8941, 0.6531], ["P", 0.7463, 0.023, 0.7778], ["O", 0.8211, 0.4667, 0.8063], ["O", 0.1466, 0.9254, 0.5553], ["O", 0.0617, 0.4597, 0.6013], ["P", 0.7173, 0.9751, 0.6302], ["O", 0.4099, 0.3533, 0.4246], ["O", 0.6186, 0.5265, 0.62], ["O", 0.3425, 0.8948, 0.8429]]}, "structure_after_r2scan": {"lattice_angstrom": [[11.361, 0.0, 0.0], [0.0, 11.361, 0.0], [0.0, 0.0, 34.24]], "sites_fractional": [["Ge", 0.9844, 0.962, 0.4207], ["Ge", 0.2536, 0.291, 0.4177], ["Ge", 0.9816, 0.5194, 0.414], ["Ge", 0.3197, 0.7882, 0.4269], ["Ge", 0.4914, 0.0113, 0.4022], ["Ge", 0.7063, 0.1997, 0.4159], ["Ge", 0.4875, 0.4679, 0.4043], ["Ge", 0.7649, 0.7757, 0.4082], ["Ge", 0.1169, 0.3912, 0.3756], ["Ge", 0.355, 0.1441, 0.3717], ["Ge", 0.1404, 0.8677, 0.3821], ["Ge", 0.3795, 0.6329, 0.3765], ["Ge", 0.6331, 0.3572, 0.3707], ["Ge", 0.8774, 0.1145, 0.3796], ["Ge", 0.6218, 0.8812, 0.3681], ["Ge", 0.8695, 0.6328, 0.3685], ["Ge", 0.9981, 0.2498, 0.3353], ["Ge", 0.2473, 0.9985, 0.3333], ["Ge", 0.0108, 0.7547, 0.333], ["Ge", 0.2487, 0.5077, 0.3333], ["Ge", 0.4967, 0.2459, 0.3299], ["Ge", 0.7572, 0.0038, 0.3311], ["Ge", 0.501, 0.7472, 0.3306], ["Ge", 0.7486, 0.4964, 0.3308], ["Ge", 0.125, 0.125, 0.2903], ["Ge", 0.375, 0.375, 0.2903], ["Ge", 0.125, 0.625, 0.2903], ["Ge", 0.375, 0.875, 0.2903], ["Ge", 0.625, 0.125, 0.2903], ["Ge", 0.875, 0.375, 0.2903], ["Ge", 0.625, 0.625, 0.2903], ["Ge", 0.875, 0.875, 0.2903], ["Ge", 0.0, 0.0, 0.2489], ["Ge", 0.25, 0.25, 0.2489], ["Ge", 0.0, 0.5, 0.2489], ["Ge", 0.25, 0.75, 0.2489], ["Ge", 0.5, 0.0, 0.2489], ["Ge", 0.75, 0.25, 0.2489], ["Ge", 0.5, 0.5, 0.2489], ["Ge", 0.75, 0.75, 0.2489], ["Ge", 0.125, 0.375, 0.2074], ["Ge", 0.375, 0.125, 0.2074], ["Ge", 0.125, 0.875, 0.2074], ["Ge", 0.375, 0.625, 0.2074], ["Ge", 0.625, 0.375, 0.2074], ["Ge", 0.875, 0.125, 0.2074], ["Ge", 0.625, 0.875, 0.2074], ["Ge", 0.875, 0.625, 0.2074], ["Ge", 0.0, 0.25, 0.1659], ["Ge", 0.25, 0.0, 0.1659], ["Ge", 0.0, 0.75, 0.1659], ["Ge", 0.25, 0.5, 0.1659], ["Ge", 0.5, 0.25, 0.1659], ["Ge", 0.75, 0.0, 0.1659], ["Ge", 0.5, 0.75, 0.1659], ["Ge", 0.75, 0.5, 0.1659], ["Ge", 0.125, 0.125, 0.1244], ["Ge", 0.375, 0.375, 0.1244], ["Ge", 0.125, 0.625, 0.1244], ["Ge", 0.375, 0.875, 0.1244], ["Ge", 0.625, 0.125, 0.1244], ["Ge", 0.875, 0.375, 0.1244], ["Ge", 0.625, 0.625, 0.1244], ["Ge", 0.875, 0.875, 0.1244], ["Ge", 0.0042, 0.9935, 0.0827], ["Ge", 0.2464, 0.255, 0.0813], ["Ge", 0.0014, 0.5009, 0.0807], ["Ge", 0.2517, 0.7475, 0.0846], ["Ge", 0.4874, 0.0124, 0.0848], ["Ge", 0.7548, 0.2457, 0.0822], ["Ge", 0.4991, 0.5036, 0.0823], ["Ge", 0.75, 0.752, 0.081], ["Ge", 0.1268, 0.3778, 0.0361], ["Ge", 0.3648, 0.1303, 0.0383], ["Ge", 0.0961, 0.831, 0.0449], ["Ge", 0.3717, 0.6267, 0.0391], ["Ge", 0.6238, 0.374, 0.0438], ["Ge", 0.8766, 0.1128, 0.0385], ["Ge", 0.6133, 0.888, 0.0465], ["Ge", 0.8785, 0.6276, 0.0378], ["Ge", 0.9813, 0.2587, 0.9978], ["Ge", 0.2234, 0.9755, 0.0166], ["Ge", 0.9907, 0.679, 0.9784], ["Ge", 0.236, 0.5225, 0.9948], ["Ge", 0.5161, 0.2453, 0.0009], ["Ge", 0.7069, 0.0253, 0.0021], ["Ge", 0.475, 0.789, 0.0031], ["Ge", 0.7667, 0.4749, 0.0024], ["O", 0.7008, 0.7918, 0.9064], ["P", 0.3084, 0.9807, 0.8103], ["O", 0.5575, 0.6025, 0.7205], ["Si", 0.8522, 0.466, 0.4935], ["P", 0.0225, 0.1503, 0.9095], ["O", 0.0515, 0.0263, 0.6168], ["O", 0.3514, 0.4524, 0.7424], ["O", 0.7375, 0.5088, 0.9519], ["Si", 0.4887, 0.441, 0.8449], ["O", 0.2342, 0.2679, 0.8082], ["P", 0.7006, 0.3365, 0.8152], ["O", 0.775, 0.742, 0.9762], ["Si", 0.049, 0.6079, 0.6061], ["Si", 0.8352, 0.2197, 0.4945], ["P", 0.8415, 0.5121, 0.9211], ["O", 0.4909, 0.338, 0.9604], ["O", 0.4, 0.1279, 0.6274], ["O", 0.5105, 0.7991, 0.8462], ["O", 0.3386, 0.6945, 0.8815], ["O", 0.342, 0.7329, 0.4763], ["Si", 0.0757, 0.9282, 0.9434], ["P", 0.0776, 0.6159, 0.7595], ["O", 0.0874, 0.5669, 0.7153], ["O", 0.1448, 0.2069, 0.5088], ["O", 0.559, 0.5732, 0.8351], ["O", 0.5492, 0.1996, 0.7067], ["O", 0.1222, 0.6336, 0.6466], ["Si", 0.0458, 0.64, 0.491], ["P", 0.5091, 0.6937, 0.7451], ["O", 0.3287, 0.2823, 0.9106], ["O", 0.941, 0.0761, 0.8079], ["P", 0.5797, 0.4296, 0.6492], ["O", 0.6885, 0.4461, 0.6782], ["O", 0.6, 0.0916, 0.4283], ["O", 0.9824, 0.2203, 0.9445], ["O", 0.8065, 0.922, 0.7778], ["O", 0.7573, 0.0286, 0.5934], ["O", 0.8807, 0.4499, 0.447], ["Si", 0.532, 0.9149, 0.5607], ["Si", 0.5948, 0.7014, 0.8242], ["Si", 0.3304, 0.9339, 0.9348], ["O", 0.8668, 0.8643, 0.4342], ["O", 0.1941, 0.5814, 0.5792], ["Si", 0.4015, 0.3975, 0.9289], ["O", 0.9096, 0.4043, 0.6576], ["Si", 0.4684, 0.941, 0.7416], ["O", 0.3616, 0.0936, 0.8313], ["O", 0.237, 0.4663, 0.6747], ["O", 0.357, 0.8893, 0.9804], ["O", 0.8813, 0.894, 0.5454], ["O", 0.8671, 0.36, 0.9939], ["O", 0.0515, 0.6294, 0.444], ["P", 0.355, 0.2251, 0.8109], ["O", 0.7192, 0.5234, 0.4978], ["O", 0.8548, 0.344, 0.5167], ["O", 0.3986, 0.6635, 0.7709], ["P", 0.2525, 0.2973, 0.5044], ["O", 0.6283, 0.3821, 0.8497], ["O", 0.7792, 0.1111, 0.7607], ["Si", 0.6343, 0.1948, 0.6693], ["O", 0.7843, 0.2402, 0.835], ["O", 0.1686, 0.5806, 0.5058], ["O", 0.2768, 0.6761, 0.6982], ["O", 0.8752, 0.4013, 0.9032], ["O", 0.4744, 0.8106, 0.7233], ["P", 0.6361, 0.5985, 0.4731], ["O", 0.1602, 0.1563, 0.906], ["O", 0.1644, 0.1641, 0.433], ["O", 0.3657, 0.5846, 0.5341], ["O", 0.3971, 0.0355, 0.7163], ["O", 0.7887, 0.5994, 0.8892], ["O", 0.0476, 0.0036, 0.4672], ["O", 0.3267, 0.2633, 0.7015], ["Si", 0.8057, 0.3669, 0.6882], ["P", 0.6923, 0.8097, 0.9514], ["O", 0.1948, 0.9961, 0.7921], ["O", 0.2362, 0.3987, 0.5384], ["O", 0.4265, 0.8893, 0.9042], ["O", 0.97, 0.3048, 0.7963], ["O", 0.6074, 0.9808, 0.7455], ["P", 0.2388, 0.5366, 0.5413], ["O", 0.8596, 0.387, 0.7312], ["P", 0.1494, 0.0014, 0.5911], ["O", 0.415, 0.1967, 0.7702], ["O", 0.5575, 0.518, 0.4496], ["O", 0.4523, 0.8066, 0.5443], ["O", 0.9957, 0.0176, 0.9152], ["O", 0.9118, 0.7878, 0.8791], ["O", 0.5978, 0.738, 0.7784], ["Si", 0.778, 0.9926, 0.548], ["O", 0.9473, 0.5786, 0.9406], ["O", 0.5585, 0.6669, 0.5016], ["O", 0.6183, 0.1396, 0.9835], ["O", 0.1428, 0.64, 0.9811], ["O", 0.1202, 0.0165, 0.9786], ["O", 0.3729, 0.4853, 0.8187], ["O", 0.7083, 0.9451, 0.956], ["P", 0.797, 0.7331, 0.8772], ["O", 0.6478, 0.9423, 0.5338], ["O", 0.4437, 0.2923, 0.8361], ["O", 0.0363, 0.7736, 0.5051], ["O", 0.5807, 0.9008, 0.6051], ["P", 0.1885, 0.5943, 0.6837], ["O", 0.4192, 0.9067, 0.4335], ["O", 0.3671, 0.2413, 0.5077], ["O", 0.5913, 0.2941, 0.6377], ["O", 0.0281, 0.7283, 0.5796], ["O", 0.2703, 0.9435, 0.6081], ["Si", 0.0808, 0.1437, 0.4705], ["O", 0.7283, 0.244, 0.4645], ["O", 0.1993, 0.8951, 0.9224], ["O", 0.341, 0.0783, 0.9368], ["O", 0.6406, 0.0259, 0.8174], ["O", 0.9416, 0.5631, 0.5105], ["P", 0.8954, 0.4653, 0.6161], ["O", 0.2307, 0.1103, 0.5755], ["O", 0.729, 0.7366, 0.8385], ["Si", 0.3471, 0.4044, 0.6984], ["Si", 0.4235, 0.7036, 0.5135], ["P", 0.3486, 0.0595, 0.5962], ["P", 0.393, 0.8031, 0.8685], ["O", 0.9807, 0.5314, 0.7761], ["P", 0.8966, 0.0281, 0.7667], ["Si", 0.4182, 0.1764, 0.723], ["O", 0.4337, 0.0219, 0.5624], ["O", 0.9522, 0.2039, 0.4676], ["Si", 0.9197, 0.2068, 0.8258], ["O", 0.9975, 0.8211, 0.9573], ["O", 0.9788, 0.1936, 0.8706], ["Si", 0.0088, 0.8303, 0.5481], ["O", 0.6364, 0.2968, 0.7807], ["O", 0.7667, 0.2309, 0.6822], ["O", 0.1897, 0.57, 0.7812], ["O", 0.2212, 0.3656, 0.4664], ["O", 0.0517, 0.7398, 0.7634], ["O", 0.4589, 0.457, 0.892], ["Si", 0.9012, 0.4148, 0.775], ["O", 0.906, 0.6016, 0.6237], ["O", 0.9805, 0.0177, 0.7355], ["O", 0.4116, 0.9313, 0.7849], ["O", 0.2263, 0.2333, 0.9739], ["O", 0.3094, 0.4825, 0.9516], ["O", 0.8147, 0.1076, 0.5227], ["O", 0.4683, 0.4292, 0.6762], ["O", 0.6321, 0.064, 0.6504], ["O", 0.7067, 0.6867, 0.4492], ["O", 0.561, 0.7719, 0.9592], ["O", 0.7994, 0.4165, 0.593], ["P", 0.2633, 0.1915, 0.935], ["Si", 0.3287, 0.5387, 0.7786], ["O", 0.7586, 0.8779, 0.65], ["P", 0.6936, 0.0115, 0.7791], ["O", 0.7901, 0.44, 0.8042], ["O", 0.1155, 0.9289, 0.5537], ["O", 0.0244, 0.4628, 0.5968], ["P", 0.6901, 0.9608, 0.6275], ["O", 0.4016, 0.3515, 0.4212], ["O", 0.5694, 0.5116, 0.617], ["O", 0.3068, 0.8852, 0.8445]]}, "definitions": "The barrier for holes is the channel's valence edge less the insulator's, and that for electrons is the insulator's conduction edge less the channel's. By our own rule, the glass's valence edge passes over one filled level for every 20 anions, which in oxides usually puts it 0.2 to 0.7 eV under the highest, and with nitrogen can put it further. Its conduction edge passes over up to as many empty levels that are spread over fewer than ten atoms.", "run_times": ["r²SCAN and HSE06 on the channel's crystal in our DFT code (8 atoms): 44 s on 16 vCPUs (Intel Xeon).", "melt, quench and vibrations of the glass with PET-MAD, 6 runs (117 atoms): 1,514 to 3,008 s each on 4 vCPUs (AMD EPYC, Intel Xeon).", "r²SCAN relaxation of the glass in our DFT code, 6 runs (117 atoms): 183 to 1,057 s each on 16 vCPUs (AMD EPYC).", "levels of the glass in our DFT code, once with HSE06 and twice with dielectric-dependent PBE0, 6 runs (117 atoms): 254 to 480 s each on 16 vCPUs (AMD EPYC).", "melt and quench of the insulator on the channel with PET-MAD, 10 runs (247 atoms): 1,294 to 3,708 s each on 16 vCPUs (AMD EPYC).", "r²SCAN relaxation of the stack in our DFT code, 10 runs (247 atoms): 324 to 929 s each on 16 vCPUs (AMD EPYC, Intel Xeon)."]}